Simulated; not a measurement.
{"formula": "RbCaF3", "space_group": "Pm-3m", "property": "the thermal expansion, the Grüneisen parameter, and the volume and bulk modulus when warm", "method": {"name": "quasi-harmonic phonons, starting from the crystal as relaxed in r²SCAN", "program": "The DFT code; the learned potential PET-OMAD; the learned potential PET-MAD; the learned potential PET-OMat", "settings": {"functional": "r2SCAN", "axes": false}, "run_in": "r²SCAN", "in_general": "Phonons at a few wavevectors are calculated with the crystal pulled and pushed, after relaxing it in the chosen functional. Grüneisen's relation gives the expansion, at the volume of 0 K. Further anharmonicity and magnetic disorder are left out. For 50 simple crystals at 300 K, PBEsol and r²SCAN were typically 5–10% off measurement, and one time in ten a quarter off (Adachi, 2009; Corruccini and Gniewek, 1961; others). The DFT code gives the forces and stresses. Our own scripts take the compliance and the phonons by finite differences, and sum over the modes. Learned potentials, on structures that they relaxed, usually guide the choice of wavevectors and swelling."}, "values": {"mean_linear_thermal_expansion_at_300_K_by_r²SCAN_in_10⁻⁶/K": null, "mean_linear_thermal_expansion_from_300_to_1000_K_by_r²SCAN_in_10⁻⁶/K": null, "mean_Grüneisen_parameter_at_300_K_by_r²SCAN": null, "thermal_pressure_coefficient_at_300_K_by_r²SCAN_in_MPa/K": null, "Reuss_bulk_modulus_at_300_K_by_r²SCAN_in_GPa": null, "heat_capacity_at_constant_pressure_at_300_K_by_r²SCAN_in_J/(K·mol_of_atoms)": null, "volume_at_300_K_with_vibrations_by_r²SCAN_in_Å³_per_atom": null, "mean_linear_thermal_expansion_at_300_K_in_the_full_quasi-harmonic_approximation_by_r²SCAN_in_10⁻⁶/K": null, "share_of_the_positive_part_of_the_expansion_at_300_K_that_modes_with_a_negative_Grüneisen_parameter_cancel_by_r²SCAN_in_%": null}, "structure": {"cell": {"a": 4.45}, "sites": [["Rb", "1a", 0, 0, 0], ["Ca", "1b", 0.5, 0.5, 0.5], ["F", "3c", 0, 0.5, 0.5]], "relaxed_in": "r²SCAN", "starting_structure": "a measured one from the Crystallography Open Database"}, "notes_on_the_results": {"notes": ["Thermal expansion, quasi-harmonic to first order, in the DFT code with r²SCAN. There is no quasi-harmonic expansion, since in the learned potentials PET-OMAD, PET-MAD and PET-OMat, which relax the structure in place of DFT, the crystal has imaginary modes of 62i, 65i and 52i cm⁻¹ at rest or under a slight strain, and in DFT too a frozen phonon at q = (1/2, 1/2, 1/2) that moves F the furthest lowers its energy, by 1.5 meV per atom with nothing relaxed. Here q is in the reciprocal axes of the conventional cell."]}, "run_times": {"this_calculation": ["The learned potential PET-OMAD, relaxation, and quasi-harmonic phonons in supercells (5-atom unit cell): 21 s on 4 vCPUs (AMD EPYC).", "The learned potential PET-MAD, relaxation, and quasi-harmonic phonons in supercells (5-atom unit cell): 39 s on 4 vCPUs (AMD EPYC).", "The learned potential PET-OMat, relaxation, and quasi-harmonic phonons in supercells (5-atom unit cell): 22 s on 4 vCPUs (AMD EPYC).", "The learned potential PET-MAD, search for soft phonons and shears in small supercells, with nothing relaxed (5-atom unit cell, 13 irreducible q-points): 29 s on 4 vCPUs (AMD EPYC).", "The learned potential PET-OMat, search for soft phonons and shears in small supercells, with nothing relaxed (5-atom unit cell, 13 irreducible q-points): 19 s on 4 vCPUs (AMD EPYC).", "r²SCAN single point, 10 runs: from 5 s (10 atoms, 6×6×6 k-mesh) to 16 s (20 atoms, 147 k-points) on 4 vCPUs (Intel Xeon), summing to 90 s.", "Together these used 15 vCPU-minutes."]}}